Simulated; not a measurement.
{"formula": "Al3BC", "space_group": "P6_3/mmc", "property": "large polarons", "method": {"name": "r²SCAN, by Fröhlich's model and Feynman's solution of it, from the band masses, the Born charges and the vibrations at Γ", "program": "dft", "known_error": "In our tests on six simple semiconductors and halides, the electrons' coupling lay within 20% of the value that follows from measurements in five (listed by Devreese, arXiv:cond-mat/0004497) and was half of it in CuCl (whose measured phonon we took from memory), and holes, edges of d or f bands and compounds of Pb, Bi or Po weren't tested."}, "notes": ["Masses are in electron masses, at the polar phonons' energy from each band edge, and α is the Fröhlich coupling. The model leaves out short-range forces, which can trap a carrier whatever its α."], "caution": "Some of these results are doubtful; see the notes after them.", "values": {"electron_frohlich_coupling": 0.717, "electron_polaron_binding_meV": 33, "electron_polaron_mass_m_e": 0.3, "hole_frohlich_coupling": 1.05, "hole_polaron_binding_meV": 49, "hole_polaron_mass_m_e": 0.76, "mean_longitudinal_polar_phonon_meV": 46}, "structure": {"cell": {"a": 3.486, "c": 11.474}, "sites": [["Al", "2b", 0, 0, 0.25], ["Al", "4f", "1/3", "2/3", 0.0757], ["B", "2a", 0, 0, 0], ["C", "2c", "1/3", "2/3", 0.25]], "relaxed_in": "r²SCAN", "starting_structure": "a calculated one from the Materials Project"}, "ground_state": {"method": "r²SCAN", "program": "dft", "energy_above_hull_meV_per_atom": 8, "magnetic_order": "none"}, "notes_on_the_results": {"notes": ["ε∞ is 10.74 and ε₀ is 86.4, and 1/ε∞ − 1/ε₀, as a mean over directions, is 0.0710. The longitudinal polar modes that screen most lie between 16 and 101 meV. One mean stands for them only roughly.", "Electrons, at M: the conductivity mass is 0.26, and α uses ⟨√m⟩² = 0.29. Summed over the polar modes, α is 0.72, and with a mean phonon of 46 meV the length √(ħ/2mω) is 16.8 Å. The polaron is bound by 33.2 meV, and its mass is 0.30. With the band's anisotropy, the coupling is taken to add to the polaron's mass as α = 0.82 would in a round band. By direction and band, the masses run from about 0.14 to 0.51 or more, so one mass stands for them only roughly.", "Holes, at Γ: the conductivity mass is 0.61, and α uses ⟨√m⟩² = 0.62, over 2 bands. Summed over the polar modes, α is 1.05, and with a mean phonon of 46 meV the length √(ħ/2mω) is 11.5 Å. The polaron is bound by 49.0 meV, and its mass is 0.76. With the band's anisotropy, the coupling is taken to add to the polaron's mass as α = 1.25 would in a round band. By direction and band, the masses run from about 0.19 to 3.1 or more, so one mass stands for them only roughly.", "With so narrow a calculated gap, ε∞ and a light band's mass can be far off, and the polarons' values with them.", "The remaining notes are on the crystal's structure and ground state.", "The crystal lies 8 meV per atom above another structure of this formula, one from our own calculations in space group Pnma.", "At its size, the gap in r²SCAN is typically 20 to 40% too narrow, by our tests, and can be under half the real one."]}, "run_times": {"this_property": ["r²SCAN DFPT Γ-point phonons, permittivity and Born charges with their ground state (10 atoms, 192 k-points, 484-point k-mesh for the density and further k-points of its own for the field's response): 22 s on 16 vCPUs (AMD EPYC).", "r²SCAN DFPT Γ-point phonons with their ground state (10 atoms, 576 k-points): 24 s on 16 vCPUs (AMD EPYC).", "r²SCAN single point with band energies, 2 runs (10 atoms, 243 k-points): 7 s (bands at 49 k-points) and 7 s (bands at 42 k-points) on 4 vCPUs (AMD EPYC).", "Together these used 13 vCPU-minutes."]}}